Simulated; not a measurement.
{"formula": "C17H16BrNO", "space_group": "P2_1", "property": "Bader charges", "method": {"name": "r²SCAN+rVV10, with Bader's analysis of the density", "program": "our DFT code", "known_error": "In our tests on over 100 crystals, our DFT code's and VASP's mean charges of an element differed by 0.01 e in the median, and by about 0.3 e at most, in perchlorates, where our DFT code's match a calculation with all the electrons."}, "notes": ["Sites are numbered by element in the order of the structure's list, and are given only where an element's atoms differ by 0.05 e or more.", "A Bader charge is not an oxidation state: in a salt it's usually smaller, and in an alloy it also counts how the atoms share the space.", "Our own script averages the atoms' charges, and gives any maximum of the density on a bond between two like atoms of a non-metal or metalloid to those atoms.", "The remaining notes are on the crystal's structure and ground state.", "In a crystal of molecules, the gap in r²SCAN+rVV10 was typically 35 to 45% narrower than by G₀W₀ in our tests."], "structure": {"cell": {"a": 8.167, "b": 5.215, "c": 16.074, "beta": 92.5}, "sites": [["C", "2a", 0.0237, 0, 0.3552], ["C", "2a", 0.0475, 0.6372, 0.7212], ["C", "2a", 0.0612, 0.4595, 0.7962], ["C", "2a", 0.109, 0.1643, 0.4203], ["C", "2a", 0.148, 0.471, 0.948], ["C", "2a", 0.1564, 0.5763, 0.8686], ["C", "2a", 0.217, 0.7613, 0.7046], ["C", "2a", 0.2359, 0.5799, 0.0146], ["C", "2a", 0.2554, 0.7927, 0.8572], ["C", "2a", 0.3292, 0.7998, 0.005], ["C", "2a", 0.338, 0.9047, 0.9263], ["C", "2a", 0.332, 0.4786, 0.5945], ["C", "2a", 0.3427, 0.5691, 0.6763], ["C", "2a", 0.4135, 0.8105, 0.2994], ["C", "2a", 0.4272, 0.7185, 0.3806], ["C", "2a", 0.4452, 0.3034, 0.5664], ["C", "2a", 0.4719, 0.484, 0.729], ["H", "2a", 0.0319, 0.3018, 0.2669], ["H", "2a", 0.0615, 0.9085, 0.1846], ["H", "2a", 0.0588, 0.358, 0.422], ["H", "2a", 0.0729, 0.3026, 0.9569], ["H", "2a", 0.1107, 0.0731, 0.4813], ["H", "2a", 0.1175, 0.2789, 0.7778], ["H", "2a", 0.236, 0.1813, 0.4015], ["H", "2a", 0.1973, 0.9042, 0.6552], ["H", "2a", 0.2353, 0.5485, 0.5518], ["H", "2a", 0.3619, 0.024, 0.7726], ["H", "2a", 0.3129, 0.7484, 0.258], ["H", "2a", 0.3358, 0.5877, 0.4028], ["H", "2a", 0.3937, 0.8904, 0.0575], ["H", "2a", 0.41, 0.0765, 0.9179], ["H", "2a", 0.4365, 0.2362, 0.5026], ["H", "2a", 0.4849, 0.5564, 0.7922], ["O", "2a", 0.0167, 0.7679, 0.3625], ["N", "2a", 0.2682, 0.8999, 0.7791], ["Br", "2a", 0.2291, 0.4212, 0.1214]], "relaxed_in": "r²SCAN+rVV10", "starting_structure": "a measured one from the Crystallography Open Database"}, "values": {"mean_charges_e": {"C": 0.08, "H": 0.08, "O": -1.21, "N": -1.24, "Br": -0.14}, "charges_of_unlike_sites_e": {"C1": 1.02, "C2": 0.0, "C3": 0.0, "C4": -0.08, "C5": 0.01, "C6": 0.0, "C7": 0.42, "C8": -0.13, "C9": 0.42, "C10": 0.01, "C11": -0.02, "C12": -0.05, "C13": -0.04, "C14": -0.06, "C15": -0.04, "C16": -0.05, "C17": -0.06, "H1": 0.04, "H2": 0.03, "H3": 0.07, "H4": 0.08, "H5": 0.05, "H6": 0.08, "H7": 0.05, "H8": 0.06, "H9": 0.04, "H10": 0.42, "H11": 0.06, "H12": 0.05, "H13": 0.06, "H14": 0.05, "H15": 0.05, "H16": 0.06}, "mean_basin_volumes_Å3": {"C": 10.0, "H": 6.4, "O": 17.9, "N": 12.3, "Br": 36.5}}, "ground_state": {"method": "r²SCAN+rVV10", "program": "our DFT code", "energy_above_hull_meV_per_atom": 202, "magnetic_order": "none"}, "notes_on_the_results": {"notes": ["The remaining notes are on the crystal's structure and ground state.", "Its volume ends 7% smaller than in the measured structure from which it began. The calculation leaves out thermal and zero-point expansion."]}, "run_times": {"this_property": ["Our DFT code, r²SCAN+rVV10 single point with Bader charges (72 atoms, 60 k-points): 46 s on 16 vCPUs (Intel Xeon)."]}}